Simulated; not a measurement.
{"formula": "TaNi2Cu", "space_group": "I4/mmm", "property": "Bader charges", "method": {"name": "r²SCAN, with Bader's analysis of the density", "program": "our DFT code", "known_error": "In our tests on over 100 crystals, our DFT code's and VASP's mean charges of an element differed by 0.01 e in the median, and by about 0.3 e at most, in perchlorates, where our DFT code's match a calculation with all the electrons."}, "notes": ["A Bader charge is not an oxidation state: in a salt it's usually smaller, and in an alloy it also counts how the atoms share the space.", "Our own script averages the atoms' charges, and gives any maximum of the density on a bond between two like atoms of a non-metal or metalloid to those atoms.", "Electrons between the atoms, as in an electride, count as an atom's unless the density has a maximum there.", "The values leave out spin–orbit coupling."], "structure": {"cell": {"a": 3.715, "c": 7.158}, "sites": [["Ta", "2a", 0, 0, 0], ["Ni", "4d", 0, 0.5, 0.25], ["Cu", "2b", 0, 0, 0.5]], "relaxed_in": "r²SCAN", "starting_structure": "a calculated one from the Alexandria database"}, "values": {"mean_charges_e": {"Ta": 1.29, "Ni": -0.5, "Cu": -0.3}, "mean_basin_volumes_Å3": {"Ta": 13.0, "Ni": 12.3, "Cu": 11.7}}, "ground_state": {"method": "r²SCAN", "program": "our DFT code", "energy_above_hull_meV_per_atom": 55, "magnetic_order": "none"}, "run_times": {"this_property": ["Our DFT code, r²SCAN single point with Bader charges (4 atoms, 4,500 k-points): 28 s on 4 vCPUs (Intel Xeon)."]}}